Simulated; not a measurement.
{"formula": "La7ReCl12", "space_group": "R-3", "property": "effective masses", "method": {"name": "r²SCAN+rVV10 without spin–orbit coupling or phonons, as the bare bands' conductivity masses, averaged over each edge's carriers at 300 K", "program": "The DFT code and BoltzTraP2 26.3.1", "known_error": "We have no test on magnets or on bands as narrow as its holes', whose masses depend strongly on the functional, and whose real carriers often hop as small polarons."}, "notes": ["A carrier's mass is the harmonic mean over directions.", "The distance to the next band is the least at one k-point, among the states within 0.1 eV of the edge.", "The moments are held in their order, which a real crystal may have lost at 300 K. Another order, even of nearly the same energy, can halve or double a heavy mass.", "The remaining notes are on the crystal's structure and ground state.", "r²SCAN+rVV10 can choose the wrong magnetic order, or give one to a crystal that really has none."], "caution": "Some of these results are doubtful; see the notes after them.", "values": {"electron_mass_mₑ": 2.1, "electron_masses_by_direction_mₑ": {"in the ab plane": 29, "along c": 0.72}, "electron_density_of_states_mass_mₑ": 6.8, "effective_density_of_conduction_states_at_300_K_per_cm3": 4.4e+20, "distance_to_the_next_conduction_band_of_its_spin_eV": 0.04, "hole_mass_mₑ": 3.8, "hole_masses_by_direction_mₑ": {"in the ab plane": 12, "along c": 1.6}, "hole_density_of_states_mass_mₑ": 5.1, "effective_density_of_valence_states_at_300_K_per_cm3": 2.9e+20, "distance_to_the_next_valence_band_of_its_spin_eV": 0.05}, "structure": {"cell": {"a": 15.018, "c": 10.101}, "sites": [["La", "3a", 0, 0, 0], ["La", "18f", 0.0331, 0.1672, 0.3401], ["Re", "3b", 0, 0, 0.5], ["Cl", "18f", 0.0248, 0.5697, 0.1644], ["Cl", "18f", 0.0379, 0.1744, 0.8456]], "relaxed_in": "r²SCAN+rVV10", "starting_structure": "a calculated one from the Alexandria database"}, "ground_state": {"method": "r²SCAN+rVV10", "program": "dft", "energy_above_hull_meV_per_atom": 66, "magnetic_order": "antiferromagnetic"}, "notes_on_the_results": {"notes": ["The gap of these bands, 0.34 eV, is well under HSE06's, 0.60, so their edges may be other states than the real ones, or have other shapes.", "The magnetic cell is twice as large as the crystal's primitive cell. That folds the bands, so the next band can be the same one, brought from another wavevector.", "The remaining notes are on the crystal's structure and ground state.", "Each spin is spread over several atoms or lies between them. The spin density's absolute value adds up to 2.56 μB per formula unit, and the moments within atomic spheres, without their signs, to 0.69. The state that counts as parallel spins has a net moment of 2.00 μB per formula unit, though part of that state's own spin density is opposed, so that its absolute value adds up to 2.81.", "In r²SCAN+rVV10, a gap as narrow as this crystal's is often half the real one, or less."]}, "run_times": {"this_property": ["r²SCAN+rVV10 single point with band energies, 6 runs (40 atoms, 32 k-points, spin-polarised): from 54 s (bands at 10 k-points) to 10 min (bands at 320 k-points) on 16 vCPUs (Intel Xeon), summing to 37 min.", "r²SCAN+rVV10 single point with band energies (40 atoms, 32 k-points, bands at 1 k-point, spin-polarised): 2.8 min on 4 vCPUs (Intel Xeon).", "BoltzTraP2, band interpolation and Boltzmann transport (40 atoms, 38 bands, 577 irreducible k-points): 19 s on 4 vCPUs (Intel Xeon).", "Together these used 10 vCPU-hours."]}}